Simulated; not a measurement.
{"formula": "SrLaCuSeS2", "space_group": "Cmcm", "property": "band gap under pressure", "method": {"name": "r²SCAN+rVV10, from cells of slightly less and more volume with the shape and atoms relaxed, at 0 K", "program": "dft", "known_error": "In our tests of r²SCAN on nine mostly stiff crystals without moments, the gap's dE/d ln V was on average 1.0 eV from the measured one and its dE/dP 7 meV per GPa, though a soft crystal's error per GPa can be many times that."}, "notes": ["The remaining notes are on the crystal's structure and ground state.", "r²SCAN+rVV10 puts Cu's and Ag's filled d levels too high, so such a compound's gap is typically 0.6 to 1.1 eV too narrow, and can close."], "caution": "Some of these results are doubtful; see the notes after them.", "structure": {"cell": {"a": 4.081, "b": 13.135, "c": 11.086}, "sites": [["Sr", "4c", 0, 0.2392, 0.25], ["La", "4a", 0, 0, 0], ["Cu", "4c", 0, 0.5286, 0.25], ["Se", "4c", 0, 0.9163, 0.25], ["S", "8f", 0, 0.3635, 0.5847]], "relaxed_in": "r²SCAN+rVV10", "starting_structure": "a calculated one from the Open Quantum Materials Database"}, "values": {"gap_slope_with_pressure_meV_per_GPa": 3.7, "gap_slope_with_log_volume_eV": -0.18, "least_direct_gap_slope_with_log_volume_eV": -0.62, "hydrostatic_bulk_modulus_GPa": 48.0}, "ground_state": {"method": "r²SCAN+rVV10", "program": "dft", "energy_above_hull_meV_per_atom": 46, "band_gap_eV": 1.63, "magnetic_order": "none"}, "notes_on_the_results": {"notes": ["With 2% less and more volume (steps of 0.02 in ln V), and the shape and atoms relaxed, the pressure changes by +1.00 and −0.92 GPa, which is a bulk modulus of 48.0 GPa. Each 1% of volume changes a by 0.20%, b by 0.48% and c by 0.31%.", "The r²SCAN+rVV10 gap changes by +3 meV when squeezed and by −4 meV when stretched, so dE/d ln V is −0.18 eV and dE/dP is 3.7 meV per GPa.", "The least direct gap changes by +12 meV when squeezed and by −13 meV when stretched, so its dE/d ln V is −0.62 eV and its dE/dP is 12.9 meV per GPa.", "In this method a strain lowers the structure's energy, so it is mechanically unstable, and these results are for it with its symmetry kept.", "A slope of under 1 eV in the volume is within the method's error, so even its sign is unsure."]}, "run_times": {"this_property": ["r²SCAN+rVV10 relaxation in a fixed cell, 6 runs (12 atoms, 162 k-points): from 12 s (2 steps) to 26 s (5 steps) on 16 vCPUs (AMD EPYC), summing to 1.9 min.", "r²SCAN+rVV10 single point with band energies, 3 runs (12 atoms, 40 k-points, bands at 32 k-points): 14 to 22 s each on 4 vCPUs (AMD EPYC), summing to 54 s.", "Together these used 33 vCPU-minutes."]}}